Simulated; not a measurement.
{"formula": "PbFe2PaO8", "space_group": "I-4m2", "property": "band gap", "method": {"name": "HSE06, without phonons or spin–orbit coupling", "program": "dft", "known_error": "In our tests HSE06 left no gap in two magnets that are measured to have one of about 1 eV or more."}, "notes": ["The calculation keeps the crystal's symmetry, so it could miss a gap that needs orbitals or charges to order, or atoms to pair.", "The remaining notes are on the crystal's structure and ground state.", "Few compounds of Pa have been made, so a missing competing phase is likelier than usual.", "r²SCAN+U can choose the wrong magnetic order, or give one to a crystal that really has none."], "caution": "The crystal's structure or ground state is in some doubt; see the notes after the results.", "values": {"band_gap_eV": 0.0, "sizes_of_the_largest_moments_within_atomic_spheres_μB": {"Fe": 3.6}}, "structure": {"cell": {"a": 6.847, "c": 6.768}, "sites": [["Pb", "2a", 0, 0, 0], ["Fe", "2b", 0, 0, 0.5], ["Fe", "2c", 0, 0.5, 0.25], ["Pa", "2d", 0, 0.5, 0.75], ["O", "8i", 0.1908, 0, 0.3109], ["O", "8i", 0.3128, 0, 0.9446]], "relaxed_in": "r²SCAN+U (U = 2.5 eV on Fe)", "starting_structure": "a calculated one from the Alexandria database"}, "ground_state": {"method": "r²SCAN+U", "program": "dft", "energy_above_hull_meV_per_atom": 181, "band_gap_eV": 0.0, "band_gap_with_spin_orbit_eV": 0.0, "magnetic_order": "ferrimagnetic"}, "notes_on_the_results": {"notes": ["Neither spin has a gap at the Fermi level in HSE06.", "The remaining notes are on the crystal's structure and ground state.", "Its opposed Fe moments are equal, as in an antiferromagnet, and it counts as ferrimagnetic only because no symmetry relates their sites.", "The ground state's Fermi level lies about 0.5 eV below a gap of about 0.4 eV, with 1 hole between them for every 12 atoms.", "The crystal comes out as a metal with its U, which suits insulators: a U favours moments, and an order of charges or orbitals that would open a gap can be missed."]}, "run_times": {"this_property": ["HSE06 single point with band energies, 4 runs (12 atoms, 5×5×5 k-mesh, bands at 7 k-points, spin-polarised): 3.2 to 5.9 min each on 16 vCPUs (Intel Xeon), summing to 18 min.", "PBEsol+U single point, 3 runs (12 atoms, 3×3×3 k-mesh, spin-polarised): 11 to 15 s each on 4 vCPUs (Intel Xeon), summing to 38 s.", "PBEsol+U search for the lowest filling of the orbitals (12 atoms, 3×3×3 k-mesh, spin-polarised, light settings): 8 s on 4 vCPUs (AMD EPYC).", "Together these used 5.0 vCPU-hours."]}}